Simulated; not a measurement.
{"formula": "BaZn2(BO3)2", "space_group": "P-1", "property": "infrared spectrum", "method": {"name": "r²SCAN, from the harmonic vibrations at Γ and the Born charges", "program": "dft", "known_error": "In our tests of r²SCAN on 200 measured infrared and Raman lines of 41 crystals, half of the frequencies were within 1.6% and nine in ten within 7%, soft ones worst, but no intensity was compared with a measurement."}, "notes": ["By symmetry, the optical modes are 15Ag, seen in Raman spectra alone; and 15Au, seen in infrared spectra alone.", "Only a few kinds of bond are examined in naming a mode's motion, so it may also stretch others.", "The lines are at their harmonic, transverse frequencies. Stability away from Γ wasn't calculated. Intensities are areas, averaged over directions and for a mole of the formula as it's written. A relative one has the largest as 100, and is null where symmetry forbids the line. Only the main shares of the kinetic energy are given.", "The remaining notes are on the crystal's structure and ground state.", "The gap in r²SCAN is typically 20 to 30% too narrow, by our tests."], "caution": "Some of these results are doubtful; see the notes after them.", "structure": {"cell": {"a": 4.964, "b": 5.14, "c": 6.901, "alpha": 86.95, "beta": 72.48, "gamma": 62.17}, "sites": [["Ba", "1a", 0, 0, 0], ["Zn", "2i", 0.439, 0.3073, 0.6414], ["B", "2i", 0.2578, 0.3154, 0.279], ["O", "2i", 0.0186, 0.5497, 0.2283], ["O", "2i", 0.3105, 0.032, 0.2489], ["O", "2i", 0.4819, 0.3506, 0.3439]], "relaxed_in": "r²SCAN", "starting_structure": "a calculated one from the Alexandria database"}, "values": {"infrared_active_lines": 15, "strongest_line_cm-1": 1288, "its_intensity_km_per_mol": 2908, "total_intensity_km_per_mol": 7592, "highest_polar_longitudinal_frequency_cm-1": 1413, "lines": [{"frequency_cm-1": 54, "symmetry": "Au", "relative_intensity": 3, "raman_active": false, "kinetic_energy": "O 65%, Ba 25%"}, {"frequency_cm-1": 69, "symmetry": "Ag", "relative_intensity": null, "raman_active": true, "kinetic_energy": "Zn 61%, O 33%"}, {"frequency_cm-1": 88, "symmetry": "Au", "relative_intensity": 3, "raman_active": false, "kinetic_energy": "Ba 52%, O 32%"}, {"frequency_cm-1": 118, "symmetry": "Ag", "relative_intensity": null, "raman_active": true, "kinetic_energy": "Zn 64%, O 30%"}, {"frequency_cm-1": 119, "symmetry": "Au", "relative_intensity": 2, "raman_active": false, "kinetic_energy": "Ba 49%, Zn 25%, O 23%"}, {"frequency_cm-1": 139, "symmetry": "Ag", "relative_intensity": null, "raman_active": true, "kinetic_energy": "O 63%, Zn 32%"}, {"frequency_cm-1": 145, "symmetry": "Au", "relative_intensity": 3, "raman_active": false, "kinetic_energy": "Ba 54%, Zn 23%, O 21%"}, {"frequency_cm-1": 169, "symmetry": "Ag", "relative_intensity": null, "raman_active": true, "kinetic_energy": "O 62%, Zn 33%"}, {"frequency_cm-1": 170, "symmetry": "Au", "relative_intensity": 3, "raman_active": false, "kinetic_energy": "O 58%, Zn 31%"}, {"frequency_cm-1": 175, "symmetry": "Ag", "relative_intensity": null, "raman_active": true, "kinetic_energy": "O 67%, Zn 30%"}, {"frequency_cm-1": 272, "symmetry": "Au", "relative_intensity": 15, "raman_active": false, "kinetic_energy": "O 64%, Zn 30%"}, {"frequency_cm-1": 290, "symmetry": "Ag", "relative_intensity": null, "raman_active": true, "kinetic_energy": "O 58%, Zn 34%"}, {"frequency_cm-1": 294, "symmetry": "Au", "relative_intensity": 14, "raman_active": false, "kinetic_energy": "O 58%, Zn 32%", "motion": "stretches Zn–O"}, {"frequency_cm-1": 348, "symmetry": "Ag", "relative_intensity": null, "raman_active": true, "kinetic_energy": "O 74%, Zn 17%"}, {"frequency_cm-1": 367, "symmetry": "Au", "relative_intensity": 15, "raman_active": false, "kinetic_energy": "O 69%, Zn 23%"}, {"frequency_cm-1": 370, "symmetry": "Ag", "relative_intensity": null, "raman_active": true, "kinetic_energy": "O 83%", "motion": "turns BO₃ groups"}, {"frequency_cm-1": 382, "symmetry": "Ag", "relative_intensity": null, "raman_active": true, "kinetic_energy": "O 76%, B 16%", "motion": "shifts BO₃ groups"}, {"frequency_cm-1": 425, "symmetry": "Au", "relative_intensity": 2, "raman_active": false, "kinetic_energy": "O 88%", "motion": "turns BO₃ groups"}, {"frequency_cm-1": 599, "symmetry": "Au", "relative_intensity": 1, "raman_active": false, "kinetic_energy": "O 85%", "motion": "bends BO₃ groups"}, {"frequency_cm-1": 605, "symmetry": "Ag", "relative_intensity": null, "raman_active": true, "kinetic_energy": "O 86%", "motion": "bends BO₃ groups"}, {"frequency_cm-1": 654, "symmetry": "Au", "relative_intensity": 3, "raman_active": false, "kinetic_energy": "O 89%", "motion": "bends BO₃ groups"}, {"frequency_cm-1": 669, "symmetry": "Ag", "relative_intensity": null, "raman_active": true, "kinetic_energy": "O 87%", "motion": "bends BO₃ groups"}, {"frequency_cm-1": 732, "symmetry": "Au", "relative_intensity": 10, "raman_active": false, "kinetic_energy": "B 77%, O 23%", "motion": "bends BO₃ groups"}, {"frequency_cm-1": 756, "symmetry": "Ag", "relative_intensity": null, "raman_active": true, "kinetic_energy": "B 74%, O 26%", "motion": "bends BO₃ groups"}, {"frequency_cm-1": 943, "symmetry": "Au", "relative_intensity": 6, "raman_active": false, "kinetic_energy": "O 96%", "motion": "stretches B–O symmetrically"}, {"frequency_cm-1": 958, "symmetry": "Ag", "relative_intensity": null, "raman_active": true, "kinetic_energy": "O 98%", "motion": "stretches B–O symmetrically"}, {"frequency_cm-1": 1187, "symmetry": "Au", "relative_intensity": 81, "raman_active": false, "kinetic_energy": "B 70%, O 30%", "motion": "stretches B–O antisymmetrically"}, {"frequency_cm-1": 1196, "symmetry": "Ag", "relative_intensity": null, "raman_active": true, "kinetic_energy": "B 70%, O 30%", "motion": "stretches B–O antisymmetrically"}, {"frequency_cm-1": 1288, "symmetry": "Au", "relative_intensity": 100, "raman_active": false, "kinetic_energy": "B 74%, O 26%", "motion": "stretches B–O antisymmetrically"}, {"frequency_cm-1": 1299, "symmetry": "Ag", "relative_intensity": null, "raman_active": true, "kinetic_energy": "B 74%, O 26%", "motion": "stretches B–O antisymmetrically"}]}, "ground_state": {"method": "r²SCAN", "program": "dft", "energy_above_hull_meV_per_atom": 38, "magnetic_order": "none"}, "notes_on_the_results": {"notes": ["The second strongest line, at 1187 cm⁻¹, is 81% as strong as the strongest, so a small error could make them change places.", "The Born charges, as means over directions and each element's atoms, are 2.73 for Ba, 2.01 for Zn, 2.04 for B and −1.81 for O. A line's dipole needn't follow from the mean Born charges, since their principal values run from 0.42 to 2.99 for B and from −2.81 to −0.94 for O.", "The remaining notes are on the crystal's structure and ground state.", "Another structure of this formula, a measured one (COD 1511004) in space group P2_12_12_1, lies 33 meV per atom below the crystal."]}, "run_times": {"this_property": ["r²SCAN DFPT Γ-point phonons, permittivity and Born charges with their ground state (11 atoms, 75 k-points, further k-points of its own for the field's response): 32 s on 16 vCPUs (Intel Xeon)."]}}